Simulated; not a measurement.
{"subject": "Diffusion of one W adatom on Mo(110) with Pt in a quarter of its top layer", "series": ["Adatoms on Mo(110) with Pt in a quarter of its top layer, in which the adatom changes", "W adatoms on Mo(110), with a solute in a quarter of its top layer, in which the solute changes"], "substrate": "The cell has Mo₆₀Pt₄ and one adatom, in 10.89 × 10.89 Å at 109°, and is 22.2 Å high. It was cut from the bcc crystal (a = 3.143 Å in r²SCAN+rVV10), with close-packed rows along x, and its lowest 32 atoms are held. The added element's arrangement is a chosen model, p(2×2), and wasn't compared with others, such as mixed, clustered or misfitted ones. The clean slab was relaxed in each semilocal method, also from one random shake, which found nothing lower by over 0.02 eV. No other reconstruction was tried, whatever the real face does.", "method": {"r²SCAN+rVV10": "Plane-wave PAW in the DFT code, with a cutoff of 570 eV (the middle of a smooth one), 3 × 3 k-points centred on Γ, Gaussian smearing of 0.15 eV extrapolated to zero, and a dipole correction. Sites and saddles were run without spin, unless a test of each found a lower magnetic state. Each site and saddle is converged to 0.03 eV/Å on DFT's own forces, and each saddle's DFT curvature along its path is negative or nearly zero, unless a doubt says otherwise. Forces had an SCF tolerance of 1e-6 eV an atom, which is looser than the default. Each energy had the default, and the program's search for lower electronic states.", "PBEsol": "Converged in the same way at its own lattice constant (-0.4%), with a cutoff of 420 eV. Its points began at r²SCAN+rVV10's, and it had no search of its own for other sites or paths.", "RPBE": "Converged in the same way at its own lattice constant (+1.0%), with a cutoff of 420 eV. Its points began at r²SCAN+rVV10's, and it had no search of its own for other sites or paths.", "search": "The learned potential PET-MAD-S v1.6.0 and then PET-OMAD-S v1.0.0, corrected to this case's 38 r²SCAN+rVV10 points, proposed the structures. From 14 unlike places it found 2 sites and traced 5 paths between sites, and 6 exchanges with one surface atom, of which DFT followed the lowest if it came within about 0.6 eV of the hops. Every energy here is DFT's, but which sites a saddle joins, and the stability of each point in other directions, rest on that corrected potential.", "left_out": "The energies have no zero-point or thermal part, and no spin–orbit coupling. The cell is neutral, and the surface has no defects but those named."}, "known_errors": ["No measurement on a strained, capped, alloyed or partly covered metal was compared. Against 87 measured barriers on flat faces, mostly of metals, r²SCAN+rVV10's median error is 26% (0.08 eV), more often too high than too low, which misses our mark of 20%. Between cases that share an adatom or a substrate and differ by over 0.1 eV, it has the right order in 169 of 186 pairs, with a mean error of 47% of the mean difference. The measurements have errors too, and those of different laboratories sometimes differ severalfold. On the 67 that all three have, the median errors are 25% in r²SCAN+rVV10, 26% in PBEsol and 19% in RPBE.", "Against 26 measured adsorption energies of metal atoms, nearly all on metals, r²SCAN+rVV10's median error is 26% (0.53 eV; always guessing the measured median gives 15%), and it binds too strongly in 21. That misses our mark of 10%.", "A harder search from other starts, begun on another potential, was made for 24 random cases of this sort. It changed none of 31 barriers by over 0.03 eV, and 2 more had a value in only one of the searches. Rearranged structures are only met by chance, and it met one over 0.1 eV below the usual search's lowest in 1 of those cases. In one its lowest site was 1.6 eV (20%) higher.", "In 15 random cases on flat metals, two more layers with a finer k-mesh and more vacuum changed barriers by a mean of 0.01 eV (2% of their mean size) and at most 0.03 eV, and adsorption energies by a mean of 0.04 eV (1% or less of their mean size) and at most 0.14 eV. In 1 case the larger cell gave no barrier. In one more the two cells' lowest sites were unlike structures, 2.8 eV apart.", "In 11 random cases on flat metals, a wider cell changed barriers by a mean of 0.01 eV (3% of their mean size) and at most 0.07 eV, and adsorption energies by a mean of 0.04 eV (1% of their mean size) and at most 0.11 eV. In one more the two cells' lowest sites were unlike structures, 1.1 eV apart."], "meanings": "An adsorption energy is from the clean slab and the free atom, and is negative where the atom binds. A barrier for hopping is the highest saddle on the lowest route that was found from the adatom's lowest site to a copy of it, less that site's energy. A structure counts as rearranged, and not as a site, if an atom of the slab has left its place, or if the adatom lies over 2 Å below where it would touch the slab from above (by covalent radii). In an exchange the adatom takes a surface atom's place, and that atom becomes the adatom. Its barrier also counts from the lowest site.", "energies_eV": {"barrier for hopping, in the easiest direction": {"r²SCAN+rVV10": 1.194, "PBEsol": 1.26, "RPBE": 1.179}, "barrier for exchange with a surface atom": {"r²SCAN+rVV10": 1.158, "PBEsol": 1.126, "RPBE": 0.945}, "adsorption energy": {"r²SCAN+rVV10": -6.676, "PBEsol": -7.568, "RPBE": -6.219}, "energy after an exchange, from the adatom's lowest site": {"r²SCAN+rVV10": -1.613}}, "agreement_between_methods": ["The barrier for hopping spans 0.081 eV among these 3 methods, or 7% of their mean size.", "The adsorption energy spans 1.349 eV among these 3 methods, or 20% of their mean size.", "Of the easiest hop and exchange, exchange is lower in r²SCAN+rVV10, PBEsol and RPBE.", "They agree on the sign of each energy that more than one of them gives."], "rates_per_second": {"about": "At 25, 100, 250 and 400 °C, for crossing one copy of that saddle from the site that its barrier counts from, by transition-state theory with no tunnelling or recrossing. Every method takes r²SCAN+rVV10's prefactors, which treat the adatom alone, on a held slab, as a quantum harmonic oscillator. The prefactors haven't been checked against measurements, and an error of 0.1 eV in a barrier changes a rate 49-fold at 25 °C and 5.6-fold at 400 °C.", "hopping, in the easiest direction": {"prefactor": "2.1e12, 2.1e12, 2.1e12, 2.1e12 (from vibrations of 2.5, 3.7 and 5.1 THz at the site, and 3.9 and 5.6 THz across the saddle)", "r²SCAN+rVV10": "1.4e-8, 1.6e-4, 6.7e0, 2.4e3", "PBEsol": "1.1e-9, 2.0e-5, 1.5e0, 7.8e2", "RPBE": "2.5e-8, 2.5e-4, 9.3e0, 3.2e3", "fastest_over_slowest": "23, 12, 6, 4"}, "exchange with a surface atom": {"prefactor": "2.1e12, 2.1e12, 2.1e12, 2.1e12 (assumed to be that for hopping in the easiest direction, so these rates may be tenfold off or more)", "r²SCAN+rVV10": "5.7e-8, 4.9e-4, 1.5e1, 4.6e3", "PBEsol": "2.0e-7, 1.3e-3, 3.0e1, 7.9e3", "RPBE": "2.3e-4, 3.7e-1, 1.7e3, 1.8e5", "fastest_over_slowest": "4.0e3, 7.5e2, 1.1e2, 39"}}, "routes_in_r²SCAN+rVV10": {"barrier for hopping, in the easiest direction": "Routes of this height span the whole plane. On the corrected potential one of them has 2 moves, of 2.8 and 2.6 Å, and advances by (1.8, -5.1) Å.", "barrier for exchange with a surface atom": "On the corrected potential the Pt atom that is pushed out ends 3.3 Å from where the adatom was."}, "sites_and_saddles_in_r²SCAN+rVV10": {"lowest site": {"place": "a long bridge (the lattice's own site)", "nearest_neighbours_A": "1 Mo at 2.42, 1 Pt at 2.48, 2 Mo at 2.54", "height_over_the_clean_slab's_outermost_atom_A": 1.61, "most_displaced_atom_of_the_slab": "Pt, by 0.40 Å", "adatom's_Bader_charge_e": 0.08, "adatom's_Hirshfeld_moment_muB": 0.0, "change_in_the_work_function_eV": -0.39, "atoms_around_the_adatom_A": "W 0.00 0.00 0.00; Mo 1.02 1.44 -1.65; Pt -1.17 -1.65 -1.44; Mo -1.70 1.15 -1.50; Mo 1.65 -1.22 -1.50; Mo -0.06 -0.08 -3.73"}, "saddle of the hop": {"energy_over_the_lowest_site_eV": 1.194, "place": "a short bridge", "nearest_neighbours_A": "1 Mo at 2.25, 1 Pt at 2.42", "height_over_the_clean_slab's_outermost_atom_A": 1.76, "most_displaced_atom_of_the_slab": "Pt, by 0.41 Å", "adatom's_Bader_charge_e": 0.13, "adatom's_Hirshfeld_moment_muB": 0.0, "change_in_the_work_function_eV": -0.39, "adatom's_rough_share_of_the_motion_along_the_path": 0.87, "atoms_around_the_adatom_A": "W 0.00 0.00 0.00; Mo -0.57 1.38 -1.69; Pt 0.39 -1.62 -1.76; Mo -2.22 -1.02 -1.64; Mo 2.13 1.33 -1.72; Mo 3.09 -1.05 -1.71; Mo -3.38 1.36 -1.80; Mo 1.22 0.09 -3.90; Mo -1.48 0.04 -3.90"}, "saddle of the exchange": {"energy_over_the_lowest_site_eV": 1.158, "nearest_neighbours_A": "1 Mo at 2.42, 2 Mo at 2.49, 1 Pt at 2.49", "height_over_the_clean_slab's_outermost_atom_A": 1.33, "most_displaced_atom_of_the_slab": "Pt, by 1.59 Å, with its neighbours 1 W at 2.49, 1 Mo at 2.56, 1 Mo at 2.57, 1 Mo at 2.64 Å", "adatom's_Bader_charge_e": 0.04, "adatom's_Hirshfeld_moment_muB": 0.0, "change_in_the_work_function_eV": 0.0, "adatom's_rough_share_of_the_motion_along_the_path": 0.32, "atoms_around_the_adatom_A": "W 0.00 0.00 0.00; Mo -1.13 -1.60 -1.43; Mo -1.72 1.23 -1.30; Mo 1.74 -1.22 -1.30; Pt 1.44 2.03 -0.11; Mo -0.04 -0.06 -3.47; Mo -0.03 3.72 -1.36; Mo 3.53 1.21 -1.36"}, "end of the exchange": {"energy_over_the_lowest_site_eV": -1.613, "nearest_neighbours_A": "1 Pt at 2.51, 2 Mo at 2.62, 1 Mo at 2.68, 2 Mo at 2.69, 1 Mo at 2.76, 1 Mo at 3.08, 2 Mo at 3.09", "height_over_the_clean_slab's_outermost_atom_A": 0.06, "most_displaced_atom_of_the_slab": "Pt, by 2.48 Å, with its neighbours 1 W at 2.51, 1 Mo at 2.55, 1 Mo at 2.79, 1 Mo at 2.80 Å", "place": "in the place of the atom that it pushed out", "adatom's_Bader_charge_e": 0.07, "adatom's_Hirshfeld_moment_muB": 0.0, "change_in_the_work_function_eV": -0.06, "atoms_around_the_adatom_A": "W 0.00 0.00 0.00; Pt 1.02 1.44 1.79; Mo -2.62 0.03 -0.06; Mo 0.90 -2.45 -0.06; Mo -0.85 -1.20 -2.24; Mo -0.81 2.57 0.00; Mo 2.69 0.10 0.00; Mo 0.98 1.39 -2.17; Mo -1.78 -2.51 -0.11; Mo -1.71 1.36 -2.18; Mo 1.85 -1.16 -2.18; Mo 2.02 2.85 -0.08"}, "other site 1": {"energy_over_the_lowest_site_eV": 0.231, "place": "0.2 Å from a long bridge (the lattice's own site)", "nearest_neighbours_A": "2 Mo at 2.34", "height_over_the_clean_slab's_outermost_atom_A": 1.79, "most_displaced_atom_of_the_slab": "Pt, by 0.22 Å", "adatom's_Bader_charge_e": 0.04, "adatom's_Hirshfeld_moment_muB": 0.0, "change_in_the_work_function_eV": -0.39, "atoms_around_the_adatom_A": "W 0.00 0.00 0.00; Mo -1.05 -1.15 -1.74; Mo 0.73 1.38 -1.74; Pt 1.73 -1.22 -1.60; Mo -1.99 1.41 -1.77; Mo -0.13 0.09 -3.93; Mo 3.48 1.38 -1.84; Mo -0.14 -3.75 -1.84"}}, "clean_surface": {"work_function_eV": {"r²SCAN+rVV10": 4.71, "PBEsol": 4.7, "RPBE": 4.45}, "top_layer's_d_band_centre_from_the_Fermi_level_eV": {"r²SCAN+rVV10": {"Mo": -0.28, "Pt": -3.03}}}, "free_atom": {"moment_muB": {"r²SCAN+rVV10": 6.0, "PBEsol": 6.0, "RPBE": 6.0}, "note": "Each is that method's lowest state, while the real atom has 4 unpaired electrons (by ASE's table)."}, "run_times": ["r²SCAN+rVV10 relaxation of a bulk metal in the DFT code (1 atoms): 9 s on 8 vCPUs (AMD EPYC).", "r²SCAN+rVV10 relaxation of a clean slab (64 atoms): 597 s on 16 vCPUs (AMD EPYC).", "search for sites and paths on the learned potential PET-MAD-S v1.6.0 (65 atoms): 528 s on 8 vCPUs (AMD EPYC).", "r²SCAN+rVV10 single points that steer the search in the DFT code, 7 runs (65 atoms): 86 to 523 s each on 16 vCPUs (AMD EPYC, AMD EPYC 9755, Intel Xeon).", "search for sites and paths on the learned potential PET-OMAD-S v1.0.0, corrected to the DFT points so far, 3 runs (65 atoms): 224 to 335 s each on 8 vCPUs (AMD EPYC).", "r²SCAN+rVV10 points that settle a minimum, and its search for lower states, in the DFT code, 3 runs (65 atoms): 780 to 2,161 s each on 16 vCPUs (AMD EPYC, Intel Xeon).", "r²SCAN+rVV10 points that settle a saddle, and its search for lower states, in the DFT code, 4 runs (65 atoms): 932 to 1,697 s each on 16 vCPUs (AMD EPYC, Intel Xeon).", "r²SCAN+rVV10 single point of a clean slab, with the search for lower states, in the DFT code (64 atoms): 1,180 s on 16 vCPUs (Intel Xeon).", "r²SCAN+rVV10 states of a free atom in the DFT code (1 atoms): 43 s on 8 vCPUs (AMD EPYC).", "r²SCAN+rVV10 single points for the adatom's vibrations in the DFT code, 2 runs (65 atoms): 456 to 534 s each on 16 vCPUs (AMD EPYC 9755, Intel Xeon 6975P-C).", "PBEsol relaxation of a bulk metal in the DFT code (1 atoms): 7 s on 8 vCPUs (AMD EPYC).", "PBEsol relaxation of a clean slab, 2 runs (64 atoms): 24 to 488 s each on 16 vCPUs (AMD EPYC, Intel Xeon).", "PBEsol single point of a clean slab, with the search for lower states, in the DFT code (64 atoms): 375 s on 16 vCPUs (Intel Xeon).", "PBEsol states of a free atom in the DFT code (1 atoms): 13 s on 8 vCPUs (AMD EPYC).", "PBEsol points that settle a minimum, and its search for lower states, in the DFT code, 2 runs (65 atoms): 323 to 332 s each on 16 vCPUs (Intel Xeon).", "PBEsol points that settle a saddle, and its search for lower states, in the DFT code, 3 runs (65 atoms): 294 to 682 s each on 16 vCPUs (Intel Xeon).", "RPBE relaxation of a bulk metal in the DFT code (1 atoms): 7 s on 8 vCPUs (AMD EPYC).", "RPBE relaxation of a clean slab, 2 runs (64 atoms): 70 to 311 s each on 16 vCPUs (AMD EPYC, Intel Xeon).", "RPBE single point of a clean slab, with the search for lower states, in the DFT code (64 atoms): 528 s on 16 vCPUs (Intel Xeon).", "RPBE states of a free atom in the DFT code (1 atoms): 13 s on 8 vCPUs (AMD EPYC).", "RPBE points that settle a minimum, and its search for lower states, in the DFT code, 2 runs (65 atoms): 348 to 479 s each on 16 vCPUs (Intel Xeon).", "RPBE points that settle a saddle, and its search for lower states, in the DFT code, 3 runs (65 atoms): 323 to 521 s each on 16 vCPUs (AMD EPYC, Intel Xeon)."]}